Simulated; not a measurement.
{"formula": "NbCr3Ga2C2", "space_group": "P3m1", "property": "Bader charges", "method": {"name": "r²SCAN, with Bader's analysis of the density", "program": "our DFT code", "known_error": "In our tests on over 100 crystals, our DFT code's and VASP's mean charges of an element differed by 0.01 e in the median, and by about 0.3 e at most, in perchlorates, where our DFT code's match a calculation with all the electrons."}, "notes": ["Sites are numbered by element in the order of the structure's list, and are given only where an element's atoms differ by 0.05 e or more.", "A Bader charge is not an oxidation state: in a salt it's usually smaller, and in an alloy it also counts how the atoms share the space.", "Our own script averages the atoms' charges, and gives any maximum of the density on a bond between two like atoms of a non-metal or metalloid to those atoms.", "Electrons between the atoms, as in an electride, count as an atom's unless the density has a maximum there.", "The remaining notes are on the crystal's structure and ground state.", "r²SCAN puts the magnetic metals Cr, Fe and Co too low in energy beside many of their compounds, so one that has been made can seem unstable, most of all where that element is among its competing phases.", "r²SCAN can give a metal moments that are too large, or that the real one lacks, and can choose the wrong order."], "caution": "The crystal's structure or ground state is in some doubt; see the notes after the results.", "values": {"mean_charges_e": {"Nb": 1.16, "Cr": 1.05, "Ga": -0.51, "C": -1.64}, "charges_of_unlike_sites_e": {"Ga1": -0.45, "Ga2": -0.56, "C1": -1.61, "C2": -1.68}, "mean_basin_volumes_Å3": {"Nb": 13.6, "Cr": 9.9, "Ga": 18.4, "C": 10.4}}, "structure": {"cell": {"a": 3.011, "c": 12.846}, "sites": [["Nb", "1a", 0, 0, 0], ["Cr", "1a", 0, 0, 0.3383], ["Cr", "1b", "1/3", "2/3", 0.4969], ["Cr", "1b", "1/3", "2/3", 0.8203], ["Ga", "1a", 0, 0, 0.6589], ["Ga", "1b", "1/3", "2/3", 0.174], ["C", "1c", "2/3", "1/3", 0.4175], ["C", "1c", "2/3", "1/3", 0.8942]], "relaxed_in": "r²SCAN", "starting_structure": "a calculated one from the Open Quantum Materials Database"}, "ground_state": {"method": "r²SCAN", "program": "our DFT code", "energy_above_hull_meV_per_atom": 37, "magnetic_order": "ferrimagnetic", "kind_of_order_is_decided_in_this_method": false}, "notes_on_the_results": {"notes": ["The remaining notes are on the crystal's structure and ground state.", "The magnetic order is undecided, since the lowest states are too close to rank with confidence."]}, "run_times": {"this_property": ["Our DFT code, r²SCAN single point with Bader charges (8 atoms, 972 k-points, spin-polarised): 25 s on 16 vCPUs (AMD EPYC)."]}}